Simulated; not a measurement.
{"film": "amorphous In–Zn oxide (In:Zn = 1:1)", "defect": "one added F", "series": "Added F atoms in amorphous In–Zn oxide (In:Zn = 1:1), from site to site", "method": "Plane-wave PAW DFT in our DFT code, at the one k-point (¼, ¼, ¼) and at the film's own fixed lattice. r²SCAN found the structures, with the middle of a smooth cutoff at 330 eV in the searches and then at 540 eV. HSE06, DD-PBE0 and HISS are single points at those structures, at 510 eV. DD-PBE0 has 1/ε∞ = 0.248 of exact exchange, by the film's calculated ε∞, and HISS is a double range-separated hybrid. An even number of electrons was relaxed without spin, and then tested for a lower magnetic state in r²SCAN, but not in the hybrids. \"HSE06, relaxed\" is no single point, but has each structure converged again in HSE06. At each charge DFT relaxed starting structures about the site. Where a first round of those gave a form of the wanted sort, with an even number of electrons, a learned potential proposed more. The lowest form of that sort was taken, which needn't be the lowest in the cell. Where hops were searched, it then settled, step by step, into any lower minimum that it reaches with its charge kept, either over less than 0.2 eV or, if that minimum is no hop away, by a way no higher than its lowest hop. The film wasn't annealed about it. Only the ion F⁻ was searched, between the film's atoms or in the place of an O that it pushes out. The first starts lay within about 3.5 Å of the chosen O, and were followed wherever they relaxed to. A formation energy has the Fermi level at the same method's conduction edge, counts F from ½F₂ at rest, and has Kumagai and Oba's correction for a charge's images. The edges are from a 2×2×2 mesh through Γ. Electrons that spread over more than a quarter of the atoms are the band's, and give no value. Atoms' charges and spins, lengths and harmonic wavenumbers are r²SCAN's, the last with all but the defect's own atoms held. A free energy adds the ideal gases, those atoms' modes and an O₂'s spin states, less the chosen O's three modes for each O of the film that those atoms include or replace, and no other change in the film's vibrations or edges. To see whether the glass itself had relaxed, each of r²SCAN's forms was undone and relaxed, which can miss a gain. A form one hop away wasn't, and may include one. It's the end of a hop that was recorded, and others may end lower. In, Ga and Zn count as bonded to O, F or N within 2.65, 2.35 and 2.5 Å, and to Cl within 0.35 more. Two anions are bonded within 2.1 Å, or 2.3 with Cl. A metal's count of O leaves out an added O₂. Its bond to O is broken or made if it passes that length by 0.15 Å on both sides. Coordinates are in Å from the middle of the defect's anions, or from the O that has most of a lone hole, as are a form's distances to the chosen site and to other forms. The film's change leaves out any atom that is added or taken out, with its bonds.", "film's_making": "The film is modelled by 7 cubic, periodic and stoichiometric cells of 162 atoms, with no surface and no hydrogen of their own. A learned potential cooled each from a melt, at 10 K/ps from 1,900 to 700 K, at no pressure. 5 more of this film's cells were dropped for beginning to crystallise. r²SCAN relaxed the cells to zero pressure, though a cube keeps a shear stress of about 1 GPa, and aged them: it put a vacancy (neutral, and +2) or a proton at each O, or a hydride beside each metal atom, relaxed, undid that and relaxed again, and kept any form that was over 0.04 eV lower with no O–O or metal–metal bond. A wider search can still find lower ones. A sputtered or ALD film isn't made so, and its structure may differ.", "known_errors": "At 30 sites of ten such defects in three compositions, r²SCAN's search was repeated with up to twice the starts and other random shakes. Of their 55 forms, 51 kept their energy within 0.05 eV. The other four differed by 0.3 to 0.5 eV (20 to 35% of r²SCAN's mean gap), two each way, so a search can miss a lower form. In cells four times as large, relaxed again in r²SCAN at the lower cutoff and with no new search, 55 formation energies moved by 0.13 eV, and 39 levels by 0.12 (root mean squares; both about 9% of that gap). Those of charged added O, of two holes and of two trapped electrons moved by up to 0.5. At the same structures, 16 r²SCAN levels differed in VASP by 0.04 eV, and 47 formation energies by 0.08 (root mean squares; 3 and 6% of that gap).", "lab_check": "No energy or level of this defect in an amorphous film was compared with a measurement, so those and their trends with composition are unchecked. In crystals, the enthalpies of making ZnF₂ and GaF₃ from their metals' oxides and F₂, with O₂ given off, were compared with measured ones, at 298 K and with r²SCAN's harmonic modes. HSE06's were 2.5% off (0.05 eV for each F; a root mean square), within our bar of 0.2 eV, r²SCAN's and DD-PBE0's 3%, and HISS's 6%. HSE06's gap of amorphous InGaZnO₄ is 21% under measured ones, and DD-PBE0's and HISS's are 8 to 9% over.", "cell": {"atoms": "In36 Zn36 O90", "side_Å": 12.79, "film's_density_g/cm³": 6.32}, "site": "cell 5, site 105, an O that was chosen at random, apart from its cell's others", "cell's_gap_eV": {"r²SCAN": 0.99, "HSE06": 2.07, "DD-PBE0": 2.74, "HISS": 2.95, "HSE06, relaxed": 2.12}, "calculated_static_permittivity_in_the_correction": 14.6, "charges": [{"charge": "−1", "starting_structures": "45", "it_is": "a fluoride ion", "its_anions": [{"atom": "F", "its_metals_(and_how_many_O_each_has)": "Zn at 2.06 Å (3 O), In at 2.40 Å (4 O), In at 2.46 Å (5 O)", "Bader_charge_e": -0.81}], "from_the_chosen_site_Å": 4.41, "film's_change": {"furthest_move": "In by 0.58 Å", "move_over_0.5_Å": "2 In", "bonds_broken": "3 In–O", "bonds_made": "2 In–O and 1 Zn–O"}, "atoms_within_3.5_Å_xyz": "F 0.00 0.00 0.00; Zn -1.34 -1.21 -0.99; In -0.51 2.18 0.86; In 2.44 -0.23 -0.22; Zn -0.19 1.01 -2.31; O 0.12 2.49 -1.07; O 1.77 0.56 -2.00; O -0.96 0.84 2.48; O -2.73 -0.71 0.27; O 2.14 -0.38 1.83; Zn -1.93 -0.95 2.09; O 1.84 -2.20 -1.02; O -1.43 -0.35 -2.71; O -1.06 -3.11 -0.60; O -0.51 -2.39 2.44", "its_own_atoms'_wavenumbers_cm⁻¹": [288, 244, 207], "formation_energy_eV": {"r²SCAN": -2.82, "HSE06": -2.78, "DD-PBE0": -3.09, "HISS": -3.42, "HSE06, relaxed": -2.8}, "of_which_the_images'_correction_in_r²SCAN_eV": 0.05, "to_add_for_a_free_energy_eV": {"against": "1 bar of F₂", "100 °C": 0.31}}], "note_on_the_runs": "A run of rough relaxations has up to four, with the time of all and the steps of the longest.", "run_times": ["rough r²SCAN relaxations of a search, in our DFT code, 13 runs (162 to 163 atoms): 79 to 1,229 s each on 4 vCPUs (AMD EPYC, Intel Xeon).", "relaxations with a learned potential, and not DFT (163 atoms): 7 s on one shared H100.", "r²SCAN relaxation and single point, in our DFT code (163 atoms): 203 s on 8 vCPUs (AMD EPYC).", "single points in HSE06, DD-PBE0, HISS, with the search for lower states, in our DFT code (163 atoms): 37 s on one H100.", "HSE06 relaxation and single point, in our DFT code (163 atoms): 22 s on one H100.", "r²SCAN force constants by finite differences, in our DFT code, 2 runs (162 to 163 atoms): 239 to 338 s each on 8 vCPUs (AMD EPYC, Intel Xeon).", "the molecule F₂ in each method, with its modes, in our DFT code (2 atoms): 193 s on 8 vCPUs (Intel Xeon).", "rough r²SCAN relaxations of a search, in our DFT code (162 atoms): 44 s on 8 vCPUs (AMD EPYC).", "r²SCAN relaxation and single point, in our DFT code (162 atoms): 14 s on one H200.", "single points in HSE06, DD-PBE0, HISS, with the search for lower states, in our DFT code (162 atoms): 38 s on one H200.", "HSE06 relaxation and single point, in our DFT code (162 atoms): 26 s on one H200.", "single points in r²SCAN, HSE06, DD-PBE0, HISS, with the search for lower states, in our DFT code (162 atoms): 119 s on one H200.", "single points in HSE06, with the search for lower states, in our DFT code (162 atoms): 34 s on one H200."]}